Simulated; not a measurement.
{"formula": "Sr2AgN", "space_group": "Cmcm", "property": "orbital make-up of the electronic states", "method": {"name": "r²SCAN, with Löwdin's projections of the states", "program": "our DFT code", "known_error": "In our tests on 61 crystals, our DFT code and VASP agreed within 0.05 eV on a centre and 1 point on a share nine times in ten, but another choice of orbitals often changes a share by 10 to 60% of itself, and typically moves a centre by 0.1 eV, or by 0.3 for an early metal's d and 0.7 for a metal's p."}, "notes": ["Our DFT code projects the states on free atoms' orbitals, made orthogonal by Löwdin's method, and our own script averages over energy, so counts and shares are approximate.", "A shell's centre is the mean energy of the middle 80% of its filled states, over all its element's atoms, and its marks are the means around their 10% and 90% points. Its count includes its share of the bonds, so a formally empty shell has one too.", "What a shell has below the lowest energy that is counted, as in the 2s bands of N, O and F, is left out, so its count can be short.", "Energies are from the Fermi level, and states are counted down to −12 eV. A shell may have gaps between its marks, so its centre is a mean and needn't be a level. Weight in a distant band can pull a mark far out, and the centre too.", "Densities of states are of both spins, and are converged to about 5%, except beside narrow peaks and in dips. Those at the Fermi level are averaged over about 0.1 eV, so beside a steep edge they take in its tail.", "The empty d shell of Sr is projected on for the shares, and not for the counts.", "The d shell of Sr is wide enough to take in part of the neighbours' states, so its weight at the Fermi level can be too high."], "caution": "Some of these results are doubtful; see the notes after them.", "structure": {"cell": {"a": 3.781, "b": 19.47, "c": 5.261}, "sites": [["Sr", "4c", 0, 0.1046, 0.25], ["Sr", "4c", 0, 0.2848, 0.25], ["Ag", "4c", 0, 0.4653, 0.25], ["N", "4c", 0, 0.6932, 0.25]], "relaxed_in": "r²SCAN", "starting_structure": "a calculated one from the Open Quantum Materials Database"}, "values": {"filled_shells": {"Ag 4d": {"electrons_per_atom": 9.9, "centre_eV": -4.74, "lower_mark_eV": -5.3, "upper_mark_eV": -4.2}, "N 2p": {"electrons_per_atom": 4.8, "centre_eV": -1.25, "lower_mark_eV": -2.0, "upper_mark_eV": -0.8}}, "states_at_the_fermi_level_per_eV_per_atom": 0.092, "mean_states_per_eV_per_atom_in_ranges_from_the_fermi_level": {"−1.5 to 0 eV": 0.81, "−0.3 to 0 eV": 0.12, "0 to 0.3 eV": 0.13, "0 to 1.5 eV": 0.34}, "shares_at_the_fermi_level_percent": {"Sr 4d": 41, "N 2p": 16, "Ag 4d": 1, "the rest": 42}, "states_at_the_fermi_level_per_eV_per_atom_of_its_element": {"Sr 4d": 0.075, "Ag 4d": 0.005, "N 2p": 0.06}}, "ground_state": {"method": "r²SCAN", "program": "our DFT code", "energy_above_hull_meV_per_atom": 10, "magnetic_order": "none"}, "notes_on_the_results": {"notes": ["Within 1.5 eV of the Fermi level the density of states, per eV and atom and averaged over about 0.1 eV, is highest (2.29) at −1.10 eV. It stays above half of that from −1.33 to −0.88 eV. Within 1.5 eV of the Fermi level it is lowest (0.061) at −0.05 eV.", "The rest of the states lies in shells that aren't named, such as most elements' outer s, or in no orbital, as between the atoms. At the Fermi level it is so large that the named shells are a poor description. Most metals' empty p shells aren't projected on, so their neighbours' counts and shares take in part of that weight.", "The remaining notes are on the crystal's structure and ground state.", "The ground state's bands, in r²SCAN, touch or overlap only slightly, and that functional can close a real gap."]}, "run_times": {"this_property": ["Our DFT code, r²SCAN single point with density of states, 2 runs (8 atoms, 700 k-points, 4,212-point k-mesh for the density of states): 35 to 40 s each on 16 vCPUs (AMD EPYC).", "Of these, the runs added for the analysis of the shells (methods run: r²SCAN) used 9.3 vCPU-minutes.", "Of these, the runs added for the analysis of the Fermi level (methods run: r²SCAN) used 11 vCPU-minutes.", "A calculation may also rest on runs that weren't added for it."]}}